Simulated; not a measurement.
{"step": "the O vacancy + H₂ → 2 H on its cations", "site": "a vacancy of O", "place": "2.0 Å into the amorphous InGaZn₄O₇ from interface 2, amorphous InGaZn₄O₇ over amorphous HfO₂", "stack": "amorphous HfO₂ on amorphous InGaZn₄O₇", "series": ["the reactions of one O vacancy (at O249, a vacancy of O) in a stack of amorphous HfO₂ on amorphous InGaZn₄O₇, by the reagent", "the step the O vacancy + H₂ → 2 H on its cations, at the O vacancy of amorphous InGaZn₄O₇ in a stack of amorphous HfO₂ on amorphous InGaZn₄O₇, by its depth at interface 2, amorphous InGaZn₄O₇ over amorphous HfO₂"], "model": "The clean cell has 263 atoms and is 11.0 × 11.0 Å in the plane. It repeats 14 Å of amorphous InGaZn₄O₇ and 12 Å of amorphous HfO₂, with no vacuum. The periodic stack has 14 Å of amorphous InGaZn₄O₇ and 12 Å of amorphous HfO₂, with two abrupt interfaces and no hydrogen. Both glasses were melted and quenched together, with walls to keep their cations from mixing, on the learned potential NEP89, and then annealed on the learned potential PET-MAD, while a restraint kept the layers from polarising along the normal. This one was chosen from 10 that r²SCAN relaxed, by their energies, gaps, built-in fields and odd coordinations. r²SCAN aged it by keeping whichever of 560 local disturbances lowered it, and relaxed its atoms and its period at a fixed area. It is one model of many possible local structures.", "method": "Plane-wave PAW DFT in our DFT code, with waves that fade out about a cutoff of 510 eV and end at 561, the one k-point (¼, ¼, ¼) and 0.01 eV of Gaussian smearing. A model of springs sketched routes for this step, with its possible partners and the sides from which they meet. A learned potential followed those, and proposed 3 routes. The meta-GGA r²SCAN took a single point at each one's top, and relaxed the ends of each, with all atoms free in a fixed lattice. It ran a climbing-image nudged elastic band of five inner images on 1 of them. The screened hybrid HSE06 then relaxed that route's ends and band again. The values in the double range-separated hybrid HISS are single points on HSE06's structures. The values in r²SCAN+rVV10 and the GGA RPBE are single points on r²SCAN's structures. The periodic images of each stage's fitted dipole are removed by this study's own model of layered dielectrics. Every functional's start, top and end were solved with a search for lower electronic states. This is one step at one site of one model, and another mechanism can be lower. The energies have no vibrations, tunnelling or temperature.", "known_errors": "Against 10 measured activation energies of H₂'s reaction with dangling bonds and of the H's loss, with zero-point terms, HSE06 was 0.35 eV off on average (16% of their size). That missed our marks, but beat predicting no change between like cases. The others' mean misses were: HISS 0.36 eV (17%), r²SCAN 0.39 eV (18%). At the Si and Ge of a channel, its barriers counted from H₂ in the gas were on average 0.33 eV too low (21%), and its energies to free an H atom 0.48 eV too high (18%). Some of the measured barriers count from H₂ dissolved in the oxide, which could move that first error by 0.1 eV (6%) either way. Those are all in Si, SiGe, SiC or SiO₂, and no other material's, passivant's or step's energy was checked. In 162 cases drawn at random, a wider search from another seed found a top over 0.1 eV lower in r²SCAN for 11, by up to 1.05 eV (65% of its barrier). In 124 cases, VASP's r²SCAN barrier on the same structures differed by 0.01 eV on average (0.9%). A site alone was relaxed once from the clean stack's structure, with no search for lower forms. ", "conventions": "The reaction energy is the end's less the start's. Each is this route's own local minimum, with the reactants or the products side by side, and their lowest form can lie well under it. Atoms keep their numbers in the clean stack, but for added ones and the site's own H, which follow those, and z runs across the layers. Each near atom is given in one periodic image, so a bond may cross the cell's edge. An IAO charge is an atom's charge in our DFT code's intrinsic atomic orbitals.", "bonds_in_HSE06": {"broken": ["Ga2–In18", "Zn23–O215", "H264–H265"], "formed": ["Ga2–H265", "In18–H265", "Zn23–H264", "Zn45–H264"]}, "barrier_eV": {"HSE06": 0.73, "HISS": 0.8}, "reverse_barrier_eV": {"HSE06": 1.15, "HISS": 1.35}, "reaction_energy_eV": {"HSE06": -0.42, "HISS": -0.55}, "agreement_of_the_functionals": {"spread_of_the_barrier": "0.15 eV, or 21% of HSE06's barrier", "all_give_the_reaction_energy_one_sign": true}, "paths": {"HSE06": {"distance_along_it_angstrom": [0.0, 0.81, 1.45, 2.5, 3.31, 3.97, 4.65], "uncorrected_energy_eV": [0.0, 0.09, 0.14, 0.29, 0.72, -0.16, -0.43], "lengths_angstrom": {"Ga2–In18": [2.76, 2.76, 2.76, 2.77, 2.91, 3.1, 3.27], "Ga2–H265": [2.57, 2.54, 2.54, 2.38, 1.95, 1.68, 1.65], "In17–H264": [2.99, 2.81, 2.91, 3.43, 3.81, 3.71, 3.9], "In18–H265": [3.54, 3.33, 3.15, 2.71, 2.28, 1.99, 1.95], "Zn23–O215": [1.99, 1.99, 2.0, 2.01, 2.07, 2.17, 2.33], "Zn23–H264": [2.6, 2.41, 2.35, 2.19, 2.03, 1.76, 1.69], "Zn45–H264": [3.47, 2.8, 2.36, 1.97, 1.8, 1.71, 1.71], "H264–H265": [0.75, 0.75, 0.76, 0.78, 1.03, 1.77, 2.16]}}}, "rates": {"about": "Estimates as (kT/h) exp(−barrier/kT), with any zero-point term above, and with no entropy or tunnelling. They are for atoms that already lie as at that end, so the supply of a reactant isn't in them. A barrier under 0.15 eV has none, nor has a path with no top between its ends, or an end that is held or that lies over a dip. The isotope ratio is from the harmonic partition functions of the modes above. An error of 0.1 eV is a factor of 18 at 125 °C, and of 6 at 400 °C.", "forward at 125 °C": {"log10_per_second": {"HSE06": 5.0, "HISS": 4.1}, "spread_in_decades": 1.9, "rate_over_that_with_D_for_every_moving_H": 4.0}, "forward at 400 °C": {"log10_per_second": {"HSE06": 8.4, "HISS": 7.9}, "spread_in_decades": 1.1, "rate_over_that_with_D_for_every_moving_H": 2.7}, "reverse at 125 °C": {"log10_per_second": {"HSE06": -0.4, "HISS": -2.9}, "spread_in_decades": 5.7, "rate_over_that_with_D_for_every_moving_H": 2.5}, "reverse at 400 °C": {"log10_per_second": {"HSE06": 5.3, "HISS": 3.8}, "spread_in_decades": 3.3, "rate_over_that_with_D_for_every_moving_H": 1.8}}, "electrons_in_HSE06": {"gap of amorphous InGaZn₄O₇, eV": 2.47, "start": {"iao_charges": {"H264": 0.06, "H265": -0.05, "Ga2": 0.6, "Zn23": 1.49, "Zn45": 1.48, "In17": 1.1}, "localised orbitals over the valence edge of amorphous InGaZn₄O₇": [{"eV": 1.13, "spin": "both", "filling": 1.0, "largest_shares": {"Ga2": 0.2, "In18": 0.2, "O126": 0.1, "O252": 0.08}}]}, "top": {"iao_charges": {"H264": -0.36, "H265": 0.01, "Ga2": 0.67, "Zn23": 1.48, "Zn45": 1.48, "In17": 1.1}, "localised orbitals over the valence edge of amorphous InGaZn₄O₇": [{"eV": 1.23, "spin": "both", "filling": 1.0, "largest_shares": {"H264": 0.16, "H265": 0.14, "Ga2": 0.12, "In18": 0.09}}]}, "end": {"iao_charges": {"H264": -0.59, "H265": -0.2, "Ga2": 0.85, "Zn23": 1.45, "Zn45": 1.47, "In17": 1.1}, "localised orbitals over the valence edge of amorphous InGaZn₄O₇": [{"eV": 0.21, "spin": "both", "filling": 1.0, "largest_shares": {"O198": 0.13, "H264": 0.11, "O189": 0.1, "O134": 0.06}}]}}, "ends_in_HSE06": {"start": [{"atom": "H264", "bonds_angstrom": {"H265": 0.754}}, {"atom": "H265", "bonds_angstrom": {"H264": 0.754}}, {"atom": "Ga2", "bonds_angstrom": {"O121": 1.842, "O126": 1.948, "O215": 1.955, "In18": 2.757}, "bond_angles_degrees": [82.5, 92.2, 99.7, 109.0, 124.6, 148.4]}, {"atom": "Zn23", "bonds_angstrom": {"O189": 1.935, "O107": 1.952, "O215": 1.989, "O221": 2.203}, "bond_angles_degrees": [85.1, 91.1, 97.7, 105.9, 108.5, 161.0]}, {"atom": "Zn45", "bonds_angstrom": {"O198": 1.876, "O257": 1.913, "O242": 1.921}, "bond_angles_degrees": [113.9, 117.7, 122.7]}, {"atom": "In17", "bonds_angstrom": {"O202": 2.063, "O189": 2.091, "O105": 2.12, "O134": 2.133, "O231": 2.208}}], "end": [{"atom": "H264", "bonds_angstrom": {"Zn23": 1.686, "Zn45": 1.713}, "bond_angles_degrees": [144.3]}, {"atom": "H265", "bonds_angstrom": {"Ga2": 1.649, "In18": 1.946}, "bond_angles_degrees": [130.5]}, {"atom": "Ga2", "bonds_angstrom": {"H265": 1.649, "O121": 1.803, "O215": 1.857, "O126": 1.89}, "bond_angles_degrees": [97.4, 98.5, 102.8, 110.2, 124.5, 125.0]}, {"atom": "Zn23", "bonds_angstrom": {"H264": 1.686, "O107": 1.994, "O189": 1.996, "O221": 2.221}, "bond_angles_degrees": [87.6, 97.1, 98.2, 100.2, 100.3, 158.1]}, {"atom": "Zn45", "bonds_angstrom": {"H264": 1.713, "O198": 1.917, "O242": 1.978, "O257": 2.03}, "bond_angles_degrees": [103.7, 106.2, 108.6, 111.7, 112.0, 113.9]}, {"atom": "In17", "bonds_angstrom": {"O202": 2.069, "O189": 2.071, "O105": 2.111, "O134": 2.16, "O231": 2.182}}]}, "near_atoms_in_HSE06_angstrom": {"start": {"H265": [0.8, 1.15, -0.69], "H264": [1.09, 1.85, -0.64], "Ga2": [-1.26, 1.08, 0.83], "Zn45": [1.44, -1.55, -1.26], "In18": [-1.67, -1.36, -0.39], "O215": [0.01, 0.85, 2.3], "Zn23": [1.89, 1.02, 1.69], "O257": [-0.14, -2.63, -1.26], "Zn65": [0.18, -1.08, 2.66], "O121": [-1.27, 2.92, 0.71], "O242": [1.89, -0.37, -2.71], "O263": [-2.76, -0.37, -2.05], "O255": [-0.42, 1.07, -3.31], "O126": [-3.2, 1.02, 1.03], "O198": [2.92, -2.18, -0.3], "O252": [-2.81, -1.94, 1.55], "O189": [3.49, 0.84, 0.62], "O221": [2.3, -0.6, 3.12], "Zn30": [-4.03, 0.63, -0.72], "O105": [2.54, 3.44, -0.53], "O99": [0.99, 3.12, -2.82], "O107": [2.55, 2.69, 2.46], "Zn38": [4.27, -0.94, 0.34], "In17": [4.05, 2.03, -1.0], "Zn27": [-3.33, 3.14, 0.7], "O108": [0.97, -2.57, -3.95], "O202": [3.47, 1.75, -2.96], "Hf179": [3.02, -1.65, -3.77], "Ga8": [2.18, 0.39, 4.7], "In12": [4.57, 2.47, 2.08], "O231": [-5.05, 1.66, -2.06], "O134": [-5.47, 2.82, 0.32]}, "top, those over 0.1 Å from the start": {"H265": [0.0, 0.0, 0.0], "H264": [1.03, -0.02, 0.03], "Zn45": [1.46, -1.35, -1.1], "Zn23": [1.88, 0.97, 1.6], "O189": [3.59, 0.86, 0.63]}, "end, those over 0.1 Å from the start": {"H265": [-0.94, 0.15, -0.1], "H264": [1.16, -0.1, 0.34], "Ga2": [-1.31, 1.31, 1.02], "Zn45": [1.42, -1.22, -0.94], "In18": [-1.79, -1.56, -0.47], "O215": [-0.19, 0.89, 2.44], "Zn23": [1.93, 0.89, 1.47], "O257": [-0.09, -2.55, -1.18], "O121": [-1.29, 3.08, 0.71], "O242": [1.87, -0.31, -2.63], "O198": [2.99, -2.16, -0.4], "O252": [-2.74, -1.88, 1.46], "O189": [3.74, 0.87, 0.62], "O107": [2.47, 2.58, 2.38], "Zn27": [-3.39, 3.22, 0.74], "O108": [0.89, -2.47, -3.88], "Hf179": [2.95, -1.66, -3.64]}}, "run_times": ["r²SCAN relaxation in our DFT code (263 atoms): 108 s on 16 vCPUs (AMD EPYC).", "r²SCAN single point with a search for lower states in our DFT code, 5 runs (262 to 264 atoms): 173 to 441 s each on 32 vCPUs (AMD EPYC, Intel Xeon).", "sketches of the reaction's routes from a model of springs: 5 s on 2 vCPUs (AMD EPYC).", "searches for saddles and their ends with a learned potential, and not DFT (264 atoms): 41 s on one shared H100.", "r²SCAN single point in our DFT code, 3 runs (264 atoms): 67 to 166 s each on 16 vCPUs (AMD EPYC).", "r²SCAN relaxation of a reaction's end in our DFT code, 7 runs (262 to 264 atoms): 243 to 580 s each on 16 vCPUs (AMD EPYC, Intel Xeon).", "r²SCAN elastic band in our DFT code (264 atoms): 907 s on 32 vCPUs (AMD EPYC).", "HSE06 relaxation in our DFT code (263 atoms): 42 s on one H200.", "HSE06 single point with a search for lower states in our DFT code (263 atoms): 1,211 s on 32 vCPUs (AMD EPYC).", "HSE06 relaxation of a reaction's end in our DFT code, 3 runs (262 to 264 atoms): 23 to 27 s each on one H200.", "HSE06 elastic band in our DFT code (264 atoms): 147 s on one H200.", "HSE06 single point with a search for lower states in our DFT code, 4 runs (262 to 264 atoms): 60 to 65 s each on one H200.", "HISS single point with a search for lower states in our DFT code, 4 runs (262 to 264 atoms): 81 to 101 s each on one H200.", "HISS single point with a search for lower states in our DFT code (263 atoms): 1,617 s on 32 vCPUs (AMD EPYC).", "RPBE single point with a search for lower states in our DFT code, 5 runs (262 to 264 atoms): 89 to 213 s each on 32 vCPUs (AMD EPYC, Intel Xeon).", "r²SCAN+rVV10 single point with a search for lower states in our DFT code, 5 runs (262 to 264 atoms): 114 to 267 s each on 32 vCPUs (AMD EPYC, Intel Xeon).", "r²SCAN displacements of hydrogen in our DFT code, 3 runs (264 atoms): 559 to 1,224 s each on 16 vCPUs (AMD EPYC, Intel Xeon)."]}